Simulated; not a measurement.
{"material": "amorphous SiO₂/largely crystalline HfO₂ with an oxide layer of 75% Sn and 25% Mg", "family": "dipole layers between amorphous silica and largely crystalline hafnia", "design": {"dopant": "Sn", "codopant": "Mg", "share": 25}, "added_cations_1e14_per_cm2": {"Mg": 1.81, "Sn": 5.44}, "method": "Learned potentials made this structure. NEP89 quenched the two films, and PET-MAD relaxed them, and then, with every mass set to 25 u, melted the middle of the stack at 5000 K, held it at 3200 K for 4.5 ps, cooled it to 1400 K in 9 ps and then to 100 K, and relaxed it. r²SCAN at 500 eV (PAW, Γ point, dipole correction) then relaxed it for up to 12 steps, towards 0.12 eV/Å. Atoms tagged 0 stayed where the potentials put them, and those tagged 2 moved as one body. The undoped stacks' and crystalline oxides' values were calculated beforehand in the DFT code, with the same PAW files. A threshold shift is the vacuum step of a blank, which is the same stack with a layer of HfO₂, less this stack's.", "check_against_measurements": "This method missed its check: for six elements, differences between mean shifts were 0.32 V off, where 0.25 was allowed and predicting no change gives 0.44. That supports a large change's direction, and not its size. The other quantities are unchecked. No measured shift was compared for Sn.", "limits": "There is no silicon channel, gate metal or fixed charge, and the layer was put at the interface by hand. The potentials have no explicit long-range electrostatics. PET-MAD's energies favour large dipoles more than r²SCAN's do, so it probably exaggerates differences between layers. The slab's free faces can set its gap. The melt's height is fixed by an assumed volume for each oxide, which the added thickness mostly repeats.", "note": "This is one small glass. Its step scatters from glass to glass by 0.6 to 1.2 V, depending on the layer, so only the mean of many is a prediction. A state's shares are as the DFT code divides it among the atoms, and another division would give other shares.", "zero_of_the_shifts": "The blank only adds HfO₂ to HfO₂, which should shift nothing, yet its vacuum step lies 0.26 ± 0.05 V from that of the stack with no layer, for an unknown cause. So the zero of these shifts is unsure by about that much, and those from the blank were mostly more negative than the measured ones. This layer's mean shift is negative from the blank and positive from the stack with no layer, so the calculation doesn't show which way it moves a threshold.", "threshold_shift_of_all_cells_V": {"mean": -0.098, "standard_error": 0.077, "cells": 116, "mean_from_the_stack_with_no_layer": 0.179}, "r2SCAN": {"vacuum_step_hafnia_less_silica_eV": -0.882, "slab_gap_eV": 2.48, "highest_filled_state_shares": {"O": 0.95, "Si": 0.0, "Hf": 0.05, "Sn": 0.0, "Mg": 0.0}, "lowest_empty_state_shares": {"O": 0.56, "Si": 0.04, "Hf": 0.03, "Sn": 0.37, "Mg": 0.0}, "threshold_shift_V": -0.793, "largest_force_left_eV_per_angstrom": 0.108, "dopants": {"Mg": {"effective_coordination_number": 4.86, "oxygen_bond_angstrom": 2.093, "share_of_its_oxygens_on_Si": 0.55, "share_of_its_oxygens_on_Hf": 0.64}, "Sn": {"effective_coordination_number": 4.59, "oxygen_bond_angstrom": 2.018, "share_of_its_oxygens_on_Si": 0.32, "share_of_its_oxygens_on_Hf": 0.64}}, "Si_O_Si_bridges": 42, "oxygens_on_one_Si": 12, "O_O_bonds": 0}, "structure_from_the_learned_potentials": {"cell_angstrom": [10.5, 10.5, 29.0], "elements": "O O O Si O O O Si Si Si O O O O Si O O O O O O O O O O Si Si O O O Si Si O Si O O Si O O O Si Si Si O Si O O Si O O O O O O O O Si O Si O O Si Si O Si O Si Si O Si O O O Hf O O Hf O O Hf O O O Hf O O Hf Hf Hf O O Hf Hf O O O Hf Hf O O O O O O O Hf O Hf Hf Hf O O O O O O O Hf O O Hf O O Hf O Hf O O O Hf Hf O Hf O O O O O O O O Hf Hf O O O O O O Sn O Mg Sn Sn O Sn O O O O Sn Sn O Mg O O", "tags": "1001110110101101100000101001101011100010000010100111001000101100001101112212211111121222211122112122221221111212122211112211211111112121122221211111111111111111111111", "positions_angstrom": [[7.978, 10.32, 12.197], [8.244, 7.063, 5.277], [1.873, 1.411, 7.096], [3.802, 1.876, 12.127], [4.875, 1.827, 13.325], [5.515, 2.751, 16.06], [1.326, 9.439, 7.365], [6.709, 4.873, 10.879], [10.204, 2.912, 9.655], [7.905, 9.722, 8.572], [5.935, 3.664, 10.076], [9.821, 8.393, 6.555], [2.108, 6.586, 19.891], [1.339, 8.968, 14.353], [4.308, 3.884, 6.485], [1.509, 10.262, 12.259], [5.735, 5.793, 11.836], [9.495, 9.501, 8.902], [7.973, 9.884, 5.362], [5.726, 4.216, 5.762], [7.394, 2.097, 5.629], [3.8, 10.243, 7.59], [7.546, 10.434, 14.714], [7.485, 3.846, 7.678], [7.366, 5.699, 9.615], [7.238, 3.66, 6.066], [0.405, 1.994, 6.845], [1.205, 3.252, 10.14], [10.119, 0.507, 13.897], [1.698, 5.361, 7.832], [7.394, 9.014, 11.446], [2.68, 9.256, 8.213], [3.794, 3.174, 11.03], [2.726, 9.709, 11.382], [8.174, 2.061, 13.254], [7.784, 0.582, 7.691], [1.443, 4.853, 6.301], [3.001, 4.612, 5.791], [2.246, 5.532, 12.668], [8.394, 4.509, 5.287], [8.338, 4.94, 8.536], [3.43, 1.327, 7.486], [1.965, 6.646, 8.771], [0.536, 7.417, 8.828], [9.497, 7.358, 12.747], [4.382, 4.26, 8.089], [9.491, 4.334, 9.459], [0.031, 8.687, 7.958], [7.431, 8.528, 7.534], [2.397, 9.582, 9.798], [3.926, 0.323, 11.517], [6.407, 4.517, 18.314], [0.649, 3.451, 6.209], [0.347, 5.81, 5.498], [7.077, 9.522, 9.935], [4.195, 2.248, 6.398], [9.213, 5.822, 5.813], [9.158, 5.789, 7.44], [8.906, 3.04, 12.208], [9.852, 1.128, 5.965], [2.275, 6.238, 10.293], [1.166, 10.488, 13.862], [8.248, 0.815, 6.138], [3.086, 7.684, 8.152], [8.273, 8.459, 6.118], [10.147, 2.132, 8.241], [1.954, 6.876, 11.775], [4.468, 3.3, 9.481], [3.798, 1.894, 8.958], [8.55, 0.51, 13.581], [3.059, 8.128, 11.944], [5.941, 8.766, 12.211], [9.287, 1.087, 21.447], [5.364, 9.924, 22.148], [3.245, 5.373, 17.515], [4.09, 2.781, 23.346], [5.563, 6.245, 21.835], [8.774, 3.436, 18.484], [9.621, 7.939, 20.991], [4.374, 4.448, 19.14], [8.473, 3.691, 15.681], [0.668, 4.313, 16.715], [9.729, 8.946, 16.842], [2.983, 7.807, 23.092], [4.392, 10.11, 14.721], [1.195, 4.457, 21.653], [5.457, 2.711, 21.805], [7.917, 1.045, 22.984], [0.525, 6.454, 21.635], [0.746, 7.064, 17.75], [9.172, 9.96, 19.47], [8.076, 8.466, 15.63], [2.743, 4.46, 22.955], [3.544, 9.762, 23.541], [8.982, 3.922, 21.14], [7.33, 6.852, 20.826], [0.124, 2.656, 21.912], [2.066, 1.537, 18.804], [6.162, 8.193, 22.637], [7.012, 6.032, 23.333], [3.949, 4.364, 21.31], [6.477, 4.43, 21.428], [6.207, 7.953, 14.8], [8.877, 9.566, 22.946], [1.288, 8.402, 22.183], [8.154, 5.008, 19.566], [1.006, 9.242, 19.572], [4.748, 8.882, 16.274], [9.336, 1.408, 18.872], [8.138, 7.666, 22.507], [2.663, 8.76, 16.92], [9.286, 2.714, 23.465], [5.987, 9.491, 20.019], [1.612, 2.79, 23.518], [1.713, 6.216, 23.396], [1.267, 0.798, 21.977], [3.368, 10.492, 19.172], [1.272, 5.159, 18.514], [1.123, 6.326, 15.158], [8.144, 6.903, 18.548], [10.374, 9.895, 21.384], [4.016, 7.834, 21.434], [4.935, 0.251, 17.046], [5.456, 0.646, 18.923], [6.3, 0.102, 23.723], [6.328, 7.76, 19.041], [2.894, 1.977, 17.116], [0.411, 2.146, 19.926], [4.514, 8.003, 18.204], [9.803, 8.061, 18.824], [9.706, 5.156, 15.217], [7.305, 1.356, 18.148], [8.049, 4.358, 22.831], [2.446, 3.577, 19.178], [6.58, 0.983, 21.419], [10.133, 5.749, 19.677], [5.197, 6.169, 19.762], [6.81, 2.797, 23.314], [9.442, 6.09, 22.843], [3.966, 0.985, 21.47], [4.168, 6.073, 23.354], [4.031, 1.588, 15.466], [2.842, 1.181, 23.116], [5.069, 2.532, 19.582], [7.835, 4.183, 11.804], [9.196, 8.427, 13.921], [6.677, 8.678, 17.188], [10.293, 3.583, 12.917], [4.017, 6.67, 14.692], [2.805, 5.279, 15.537], [1.949, 0.958, 14.884], [5.801, 10.482, 13.454], [2.767, 8.415, 19.094], [0.972, 8.16, 16.058], [2.798, 3.454, 14.935], [1.565, 3.787, 11.998], [0.457, 7.429, 11.968], [0.348, 1.294, 17.588], [9.325, 5.906, 13.378], [8.708, 6.593, 15.948], [5.308, 7.116, 13.238], [7.167, 3.127, 17.043], [2.307, 2.146, 12.658], [1.233, 2.425, 16.057], [8.365, 7.731, 11.581], [9.37, 2.204, 10.863]]}, "structure_after_r2SCAN": {"cell_angstrom": [10.5, 10.5, 29.0], "elements": "O O O Si O O O Si Si Si O O O O Si O O O O O O O O O O Si Si O O O Si Si O Si O O Si O O O Si Si Si O Si O O Si O O O O O O O O Si O Si O O Si Si O Si O Si Si O Si O O O Hf O O Hf O O Hf O O O Hf O O Hf Hf Hf O O Hf Hf O O O Hf Hf O O O O O O O Hf O Hf Hf Hf O O O O O O O Hf O O Hf O O Hf O Hf O O O Hf Hf O Hf O O O O O O O O Hf Hf O O O O O O Sn O Mg Sn Sn O Sn O O O O Sn Sn O Mg O O", "tags": "1001110110101101100000101001101011100010000010100111001000101100001101112212211111121222211122112122221221111212122211112211211111112121122221211111111111111111111111", "positions_angstrom": [[7.784, 10.25, 12.127], [8.244, 7.063, 5.277], [1.873, 1.411, 7.096], [3.766, 1.811, 12.009], [4.752, 1.75, 13.283], [5.298, 2.62, 15.882], [1.326, 9.439, 7.365], [6.672, 4.823, 10.829], [10.228, 2.927, 9.693], [7.905, 9.722, 8.572], [5.988, 3.596, 9.981], [9.821, 8.393, 6.555], [1.93, 6.464, 19.61], [1.229, 8.889, 14.168], [4.308, 3.884, 6.485], [1.469, 10.131, 12.099], [5.63, 5.71, 11.731], [9.495, 9.501, 8.902], [7.973, 9.884, 5.362], [5.726, 4.216, 5.762], [7.394, 2.097, 5.629], [3.8, 10.243, 7.59], [7.453, 10.327, 14.627], [7.485, 3.846, 7.678], [7.353, 5.69, 9.606], [7.238, 3.66, 6.066], [0.405, 1.994, 6.845], [1.136, 3.374, 10.349], [10.031, 0.444, 13.692], [1.698, 5.361, 7.832], [7.299, 8.942, 11.315], [2.68, 9.256, 8.213], [3.886, 3.146, 11.025], [2.772, 9.644, 11.339], [8.018, 1.944, 13.17], [7.784, 0.582, 7.691], [1.443, 4.853, 6.301], [3.001, 4.612, 5.791], [2.219, 5.55, 12.624], [8.394, 4.509, 5.287], [8.338, 4.94, 8.536], [3.43, 1.327, 7.486], [1.965, 6.646, 8.771], [0.536, 7.417, 8.828], [9.449, 7.337, 12.535], [4.382, 4.26, 8.089], [9.474, 4.322, 9.456], [0.031, 8.687, 7.958], [7.431, 8.528, 7.534], [2.411, 9.545, 9.782], [3.995, 0.224, 11.472], [6.241, 4.389, 18.028], [0.649, 3.451, 6.209], [0.347, 5.81, 5.498], [6.985, 9.56, 9.856], [4.195, 2.248, 6.398], [9.213, 5.822, 5.813], [9.158, 5.789, 7.44], [8.798, 2.958, 12.2], [9.852, 1.128, 5.965], [2.329, 6.236, 10.26], [1.07, 10.395, 13.666], [8.248, 0.815, 6.138], [3.086, 7.684, 8.152], [8.273, 8.459, 6.118], [10.147, 2.132, 8.241], [1.914, 6.842, 11.706], [4.487, 3.287, 9.467], [3.798, 1.894, 8.958], [8.439, 0.405, 13.488], [3.1, 8.052, 11.933], [5.839, 8.649, 11.994], [9.134, 0.962, 21.148], [5.211, 9.798, 21.848], [3.065, 5.248, 17.199], [3.937, 2.656, 23.046], [5.41, 6.119, 21.536], [8.6, 3.294, 18.212], [9.464, 7.813, 20.698], [4.206, 4.316, 18.838], [8.271, 3.587, 15.419], [0.482, 4.237, 16.435], [9.527, 8.844, 16.613], [2.83, 7.681, 22.792], [4.292, 9.869, 14.426], [1.042, 4.332, 21.353], [5.304, 2.586, 21.506], [7.764, 0.919, 22.684], [0.372, 6.328, 21.336], [0.548, 6.932, 17.482], [9.014, 9.836, 19.179], [7.895, 8.308, 15.404], [2.59, 4.334, 22.655], [3.391, 9.636, 23.241], [8.828, 3.793, 20.843], [7.172, 6.731, 20.522], [-0.028, 2.53, 21.612], [1.903, 1.468, 18.462], [6.009, 8.067, 22.337], [6.859, 5.906, 23.033], [3.796, 4.239, 21.01], [6.324, 4.304, 21.129], [6.07, 7.778, 14.533], [8.724, 9.44, 22.646], [1.136, 8.276, 21.883], [7.965, 4.882, 19.284], [0.84, 9.116, 19.288], [4.562, 8.605, 15.976], [9.183, 1.269, 18.543], [7.985, 7.54, 22.207], [2.482, 8.605, 16.678], [9.133, 2.589, 23.165], [5.804, 9.373, 19.721], [1.459, 2.664, 23.218], [1.56, 6.09, 23.097], [1.114, 0.673, 21.677], [3.18, 10.416, 18.85], [1.072, 5.049, 18.249], [0.863, 6.302, 14.897], [7.97, 6.765, 18.25], [10.221, 9.769, 21.084], [3.864, 7.709, 21.134], [4.743, 0.045, 16.764], [5.286, 0.516, 18.634], [6.148, -0.024, 23.423], [6.152, 7.625, 18.767], [2.732, 1.994, 16.771], [0.259, 1.99, 19.609], [4.333, 7.874, 17.955], [9.623, 7.918, 18.565], [9.541, 5.017, 14.921], [7.129, 1.204, 17.847], [7.896, 4.232, 22.531], [2.265, 3.48, 18.886], [6.427, 0.857, 21.119], [9.949, 5.618, 19.403], [5.042, 6.027, 19.466], [6.658, 2.671, 23.014], [9.289, 5.965, 22.543], [3.814, 0.859, 21.17], [4.015, 5.947, 23.055], [3.948, 1.286, 15.294], [2.689, 1.055, 22.816], [4.891, 2.404, 19.27], [7.753, 4.115, 11.792], [9.093, 8.374, 13.723], [6.472, 8.502, 16.917], [10.123, 3.474, 13.074], [3.831, 6.696, 14.598], [2.527, 5.292, 15.266], [1.884, 0.871, 14.656], [5.713, 10.401, 13.194], [2.607, 8.308, 18.851], [0.752, 8.091, 15.839], [2.234, 3.584, 14.369], [1.489, 3.699, 12.323], [0.44, 7.446, 11.816], [0.192, 1.2, 17.248], [9.281, 5.861, 13.083], [8.529, 6.452, 15.649], [5.028, 7.096, 12.998], [6.992, 3.0, 16.775], [2.216, 1.914, 12.36], [1.048, 2.358, 15.725], [8.357, 7.737, 11.349], [9.352, 2.181, 10.864]]}, "run_times": ["melt and quench of 2 cells with the learned potential PET-MAD, 64 runs (166 atoms): 2,126 to 6,181 s each on 4 vCPUs (AMD EPYC, Intel Xeon).", "r²SCAN relaxation, 127 runs (166 atoms): 137 to 1,280 s each on 16 vCPUs (AMD EPYC, Intel Xeon).", "HSE06 single point, 4 runs (166 atoms): 487 to 764 s each on 16 vCPUs (AMD EPYC, Intel Xeon)."]}